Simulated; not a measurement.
{"formula": "NaY2PaSe6", "space_group": "R3", "property": "Bader charges", "method": {"name": "r²SCAN+rVV10, with Bader's analysis of the density", "program": "our DFT code", "known_error": "In our tests on over 100 crystals, our DFT code's and VASP's mean charges of an element differed by 0.01 e in the median, and by about 0.3 e at most, in perchlorates, where our DFT code's match a calculation with all the electrons."}, "notes": ["A Bader charge is not an oxidation state: in a salt it's usually smaller, and in an alloy it also counts how the atoms share the space.", "Our own script averages the atoms' charges, and gives any maximum of the density on a bond between two like atoms of a non-metal or metalloid to those atoms.", "The values leave out spin–orbit coupling.", "The remaining notes are on the crystal's structure and ground state.", "Few compounds of Pa have been made, so a missing competing phase is likelier than usual.", "The gap in r²SCAN+rVV10 is typically 20 to 30% too narrow, by our tests.", "With spin–orbit coupling a gap in r²SCAN+rVV10 is usually too narrow, so it needn't be nearer the real one than the gap without."], "values": {"mean_charges_e": {"Na": 0.86, "Y": 1.98, "Pa": 2.2, "Se": -1.17}, "mean_basin_volumes_Å3": {"Na": 9.7, "Y": 15.6, "Pa": 20.0, "Se": 37.7}}, "structure": {"cell": {"a": 7.164, "c": 19.398}, "sites": [["Na", "3a", 0, 0, 0], ["Y", "3a", 0, 0, 0.1994], ["Y", "3a", 0, 0, 0.7099], ["Pa", "3a", 0, 0, 0.5158], ["Se", "9b", 0.0086, 0.3576, 0.7748], ["Se", "9b", 0.0492, 0.6911, 0.2745]], "relaxed_in": "r²SCAN+rVV10", "starting_structure": "a calculated one from the Alexandria database"}, "ground_state": {"method": "r²SCAN+rVV10", "program": "our DFT code", "energy_above_hull_meV_per_atom": 56, "magnetic_order": "none"}, "run_times": {"this_property": ["Our DFT code, r²SCAN+rVV10 single point with Bader charges (10 atoms, 162 k-points): 91 s on 4 vCPUs (Intel Xeon)."]}}